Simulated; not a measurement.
{"formula": "Ag2Bi2PdO6", "space_group": "C2/m", "property": "band gap", "method": {"name": "HSE06, without phonons or spin–orbit coupling, but for the values that name the coupling", "program": "dft", "known_error": "We have no test on such crystals, and in our tests on nine compounds of Pd, Pt or Ir without moments, none an oxide, fluoride or chloride, HSE06 missed the measured gap by 0.3 eV on average, either way."}, "notes": ["HSE06's band edges were sought on its k-mesh, at points where the ground state's bands lie at or near their edges, and where its own levels pointed to a narrower gap. So a place that symmetry doesn't fix is usually taken from those bands, and is only rough.", "The change that spin–orbit coupling makes to the gap is from HSE06 made self-consistent with it.", "Coordinates of k are in the reciprocal axes of the conventional cell."], "values": {"band_gap_eV": 1.38, "gap_type": "indirect", "valence_top_at": "near k = (0.3, 0.01, −0.31)", "conduction_bottom_at": "zone-boundary point k = (0, 1, 0.5)", "least_direct_gap_eV": 1.65, "least_direct_gap_at": "zone-boundary point k = (0, 1, 0.5)", "band_gap_with_spin_orbit_eV": 1.32, "least_direct_gap_with_spin_orbit_eV": 1.58}, "structure": {"cell": {"a": 5.729, "b": 10.833, "c": 6.19, "beta": 94.27}, "sites": [["Ag", "4g", 0, 0.1335, 0], ["Bi", "4h", 0, 0.3434, 0.5], ["Pd", "2c", 0, 0, 0.5], ["O", "4i", 0.3211, 0, 0.6614], ["O", "8j", 0.1304, 0.136, 0.3197]], "relaxed_in": "r²SCAN", "starting_structure": "a calculated one from the Alexandria database"}, "ground_state": {"method": "r²SCAN", "program": "dft", "energy_above_hull_meV_per_atom": 140, "band_gap_eV": 0.57, "band_gap_with_spin_orbit_eV": 0.53, "magnetic_order": "none"}, "notes_on_the_results": {"notes": ["The coupling changes the ground state's gap by at most a third, and on average narrows its direct gaps by under a third of the least one, so the bands are taken not to be inverted by it."]}, "run_times": {"this_property": ["HSE06 single point with band energies, 3 runs (11 atoms): from 18 s (45 k-points, bands at 8 k-points) to 27 s (90 k-points, bands at 7 k-points) on 16 vCPUs (AMD EPYC), summing to 71 s.", "HSE06+SOC single point with band energies (11 atoms, 4×4×4 k-mesh, bands at 2 k-points): 92 s on 32 vCPUs (AMD EPYC).", "Together these used 68 vCPU-minutes."]}}